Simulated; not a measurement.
{"formula": "Sr3VN3", "space_group": "P6_3/m", "property": "orbital make-up of the electronic states", "method": {"name": "r²SCAN, with Löwdin's projections of the states", "program": "our DFT code", "known_error": "In our tests on 61 crystals, our DFT code and VASP agreed within 0.05 eV on a centre and 1 point on a share nine times in ten, but another choice of orbitals often changes a share by 10 to 60% of itself, and typically moves a centre by 0.1 eV, or by 0.3 for an early metal's d and 0.7 for a metal's p."}, "notes": ["Our DFT code projects the states on free atoms' orbitals, made orthogonal by Löwdin's method, and our own script averages over energy, so counts and shares are approximate.", "A shell's centre is the mean energy of the middle 80% of its filled states, over all its element's atoms, and its marks are the means around their 10% and 90% points. Its count includes its share of the bonds, so a formally empty shell has one too.", "What a shell has below the lowest energy that is counted, as in the 2s bands of N, O and F, is left out, so its count can be short.", "Energies are from the valence-band top, and states are counted down to −12 eV. A shell may have gaps between its marks, so its centre is a mean and needn't be a level. Weight in a distant band can pull a mark far out, and the centre too.", "The shares of the highest filled and the lowest empty state are means over any states that are degenerate with them. Those within 0.3 eV can differ, since a flatter band nearby can outweigh that state.", "The rest of the states lies in shells that aren't named, such as most elements' outer s, or in no orbital, as between the atoms. Most metals' empty p shells aren't projected on, so their neighbours' counts and shares take in part of that weight.", "The empty d shell of Sr is projected on for the shares, and not for the counts.", "The d shell of Sr is wide enough to take in part of the neighbours' states, so its weight in the filled states can be too high."], "caution": "The crystal's structure or ground state is in some doubt; see the notes after the results.", "structure": {"cell": {"a": 7.706, "c": 5.368}, "sites": [["Sr", "6h", 0.3693, 0.0946, 0.25], ["V", "2c", "1/3", "2/3", 0.25], ["N", "6h", 0.1235, 0.7094, 0.25]], "relaxed_in": "r²SCAN", "starting_structure": "a calculated one from the Alexandria database"}, "values": {"filled_shells": {"V 3d": {"electrons_per_atom": 3.5, "centre_eV": -2.16, "lower_mark_eV": -3.6, "upper_mark_eV": -0.1}, "N 2p": {"electrons_per_atom": 4.5, "centre_eV": -2.48, "lower_mark_eV": -3.5, "upper_mark_eV": -1.6}}, "shares_within_0.3_eV_of_the_valence_band_top_percent": {"V 3d": 58, "Sr 4d": 26, "N 2p": 2, "the rest": 15}, "shares_within_0.3_eV_of_the_conduction_band_bottom_percent": {"Sr 4d": 60, "V 3d": 12, "N 2p": 7, "the rest": 20}, "shares_of_the_highest_filled_state_percent": {"V 3d": 63, "Sr 4d": 26, "N 2p": 1, "the rest": 11}, "shares_of_the_lowest_empty_state_percent": {"Sr 4d": 61, "V 3d": 8, "N 2p": 8, "the rest": 22}}, "ground_state": {"method": "r²SCAN", "program": "our DFT code", "energy_above_hull_meV_per_atom": 70, "magnetic_order": "none"}, "notes_on_the_results": {"notes": ["The remaining notes are on the crystal's structure and ground state.", "In r²SCAN, a gap as narrow as this crystal's is often half the real one, or less."]}, "run_times": {"this_property": ["Our DFT code, r²SCAN single point with density of states, 2 runs (14 atoms, 150 k-points, 891-point k-mesh for the density of states): 19 s each on 16 vCPUs (AMD EPYC).", "Of these, the runs added for the analysis of the shells (methods run: r²SCAN) used 5.1 vCPU-minutes.", "Of these, the runs added for the analysis of the band edges (methods run: r²SCAN) used 5.1 vCPU-minutes.", "A calculation may also rest on runs that weren't added for it."]}}